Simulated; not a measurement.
{"formula": "Y6Sb2TeSe3", "space_group": "C2/m", "property": "electric field gradients and quadrupole couplings", "method": {"name": "r²SCAN+rVV10", "program": "our DFT code", "known_error": "In our tests on 74 crystals, 83 quadrupole couplings of various elements lay typically 10% from the measured ones, and within 25% four times in five, though small ones can be far off."}, "notes": ["The gradients are for atoms at rest. Vzz is the tensor's principal value of largest size. A coupling is the size of eQVzz/h, for the isotope's tabulated quadrupole moment Q (Stone, IAEA, INDC(NDS)-0833, 2021). A site's number counts its element's sites in the structure's order.", "Spin–orbit coupling is left out, which can move the gradients at and beside Sb and Te. In our tests it moved some heavy elements' by next to nothing, and Bi's in Bi₂Se₃ by over half."], "caution": "Some of these results are doubtful; see the notes after them.", "values": {"sites": {"Y1": {"Vzz_1e21_V_per_m2": 0.41, "asymmetry": 0.36}, "Y2": {"Vzz_1e21_V_per_m2": 2.17, "asymmetry": 0.25}, "Y3": {"Vzz_1e21_V_per_m2": -1.89, "asymmetry": 0.16}, "Sb": {"Vzz_1e21_V_per_m2": 1.63, "asymmetry": 0.39, "Vzz_axis": "at 53° to its shortest bond (to Y)", "isotope": "121Sb", "quadrupole_coupling_size_MHz": 21.4, "highest_NQR_line_MHz": 6.25}, "Te": {"Vzz_1e21_V_per_m2": 4.35, "asymmetry": 0.24}, "Se1": {"Vzz_1e21_V_per_m2": -2.58, "asymmetry": 0.94}, "Se2": {"Vzz_1e21_V_per_m2": -2.91, "asymmetry": 0.35}}}, "structure": {"cell": {"a": 18.367, "b": 4.207, "c": 8.434, "beta": 103.38}, "sites": [["Y", "4i", 0.1644, 0, 0.5906], ["Y", "4i", 0.174, 0, 0.0782], ["Y", "4i", 0.497, 0, 0.269], ["Sb", "4i", 0.3342, 0, 0.6686], ["Te", "2a", 0, 0, 0], ["Se", "2c", 0, 0, 0.5], ["Se", "4i", 0.3353, 0, 0.1667]], "relaxed_in": "r²SCAN+rVV10", "starting_structure": "a calculated one from the Alexandria database"}, "ground_state": {"method": "r²SCAN+rVV10", "program": "our DFT code", "energy_above_hull_meV_per_atom": 18, "magnetic_order": "none"}, "repeats": [{"of": "a calculation of field gradients", "report": ["Electric field gradients at Sb, by VASP in r²SCAN+rVV10, for the crystal at rest. Vzz is the tensor's principal value of largest size, in 10²¹ V/m², and η its asymmetry. C_Q is the size of eQVzz/h, for ¹²¹Sb, which has spin 5/2 and Q = −543 mb. Every atom is held where it was in our DFT code's calculation of the field gradients.", "Sb: Vzz = +1.65 at 53° to its shortest bond (to Y) and η = 0.40, so ¹²¹Sb has C_Q = 21.7 MHz and its highest NQR line at 6.32 MHz. A coarser mesh of k-points changes it by 7%.", "Vzz at other sites: Y1 +0.41, Y2 +2.05, Y3 −1.88, Te +3.98, Se1 −2.58 (with η = 0.94, so of unsure sign), Se2 −2.91.", "Spin–orbit coupling is left out, which can move the gradients at and beside Sb and Te.", "In our tests in r²SCAN, gradients of over 10²¹ V/m² differed between the two codes by 2.5% in the median, and by 14% or more at one site in ten.", "The number of sites follows from the structure, which the repeat holds, so it isn't checked."]}], "notes_on_the_results": {"notes": ["At Sb, a coarser mesh of k-points changes the gradient by 7%.", "By Löwdin's projections, Sb's p orbital along the axis of Vzz holds 1.34 electrons, and the two across it 1.33 each on average. These counts move charge from anions to cations, so they compare only between sites with like neighbours, and to about 0.03 electron. In our tests an imbalance of under 0.2 electron followed the gradient poorly.", "At Y1, Y2, Y3, Te, Se1 and Se2, a coarser mesh of k-points may change the gradient by up to a quarter, or by 0.04 × 10²¹ V/m² where it is small.", "Where the asymmetry is near 1, Vzz's sign and axis say little."]}, "run_times": {"this_property": ["Our DFT code, r²SCAN+rVV10 single point with electric field gradients, 2 runs (12 atoms): 20 s (288 k-points) and 31 s (600 k-points) on 16 vCPUs (AMD EPYC).", "Our DFT code, r²SCAN+rVV10 single point (12 atoms, 288 k-points): 29 s on 16 vCPUs (AMD EPYC).", "Together these used 21 vCPU-minutes."]}}